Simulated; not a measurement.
{"formula": "Ca2NiRhO6", "space_group": "C2/m", "property": "phonon spectrum", "method": {"name": "harmonic phonons by finite displacements in r²SCAN+U", "program": "Our DFT code for the forces and phonopy 4.13 for the interpolation, with our own scripts for the force constants and sums", "known_error": "In our tests of r²SCAN, 11 of 136 crystals with a measured structure had an imaginary mode, and in 7 crystals whose lowest mode was at 20i to 73i cm⁻¹, VASP's lay within 9 cm⁻¹ of it."}, "notes": ["The force constants are from frozen waves at 6 distinct wavevectors, on a superlattice that is at least 10 Å across.", "Its magnetic state has less symmetry than its space group, as has any distortion that comes with it, which can split modes, and where it makes two kinds of one named point, the softer is listed.", "The zone's boundary is listed only where a wave doubles the cell.", "The dispersion's lines are in the reciprocal axes of the conventional cell, and run from Γ up to the wave that doubles the primitive cell. A point with * is interpolated, which is least sure for the lowest branches, and can make a real mode imaginary. Without the LO–TO splitting, its longitudinal modes may be too low at ζ = 0, and any interpolated point is less sure.", "A negative frequency is an imaginary one.", "Wavevectors q are in the reciprocal axes of the conventional cell.", "The remaining notes are on the crystal's structure and ground state.", "r²SCAN+U can choose the wrong magnetic order, or give one to a crystal that really has none."], "caution": "Some of these results are doubtful; see the notes after them.", "values": {"has_imaginary_modes": true, "most_imaginary_frequency_cm-1": -130, "most_imaginary_at": "q = (1, 0, 0)", "highest_frequency_cm-1": 703, "optical_frequencies_at_gamma_cm-1": [94, 104, 131, 190, 205, 207, 224, 231, 233, 248, 267, 271, 309, 310, 325, 359, 369, 393, 414, 420, 457, 517, 527, 587, 590, 626, 679], "frequencies_at_zone_boundary_cm-1": {"q = (1, 0, 0)": [-130, 64, 101, 137, 150, 156, 170, 170, 191, 201, 220, 222, 225, 276, 295, 312, 327, 363, 369, 381, 406, 450, 461, 465, 515, 593, 594, 622, 631, 671], "q = (1, 0, 1/2)": [-44, 85, 108, 126, 127, 137, 138, 164, 198, 232, 234, 236, 243, 248, 261, 323, 330, 344, 358, 368, 392, 437, 456, 481, 537, 540, 571, 580, 674, 703], "q = (0, 0, 1/2)": [-26, 80, 102, 110, 140, 150, 165, 174, 193, 206, 223, 238, 238, 257, 260, 281, 334, 360, 363, 376, 397, 411, 460, 486, 531, 557, 569, 583, 668, 699], "q = (1/2, 1/2, 0)": [44, 61, 102, 123, 139, 173, 182, 194, 204, 217, 231, 244, 260, 263, 276, 318, 327, 329, 372, 379, 417, 424, 428, 448, 543, 563, 574, 586, 670, 693], "q = (1/2, 1/2, 1/2)": [92, 106, 123, 131, 148, 154, 162, 164, 173, 192, 228, 249, 268, 276, 284, 308, 340, 353, 366, 377, 393, 416, 464, 466, 531, 593, 605, 615, 639, 653]}, "dispersion_cm-1": {"(ζ, 0, 0)": {"ζ = 0": [0, 0, 0, 94, 104, 131, 190, 205, 207, 224, 231, 233, 248, 267, 271, 309, 310, 325, 359, 369, 393, 414, 420, 457, 517, 527, 587, 590, 626, 679], "ζ = 1/2*": [-94, 80, 100, 119, 131, 159, 170, 180, 191, 207, 213, 224, 229, 275, 292, 312, 318, 356, 364, 384, 400, 423, 445, 458, 518, 549, 593, 601, 628, 692], "ζ = 1": [-130, 64, 101, 137, 150, 156, 170, 170, 191, 201, 220, 222, 225, 276, 295, 312, 327, 363, 369, 381, 406, 450, 461, 465, 515, 593, 594, 622, 631, 671]}, "(0, ζ, 0)": {"ζ = 0": [0, 0, 0, 94, 104, 131, 190, 205, 207, 224, 231, 233, 248, 267, 271, 309, 310, 325, 359, 369, 393, 414, 420, 457, 517, 527, 587, 590, 626, 679], "ζ = 1/2*": [59, 86, 122, 126, 138, 145, 164, 175, 207, 210, 239, 248, 263, 270, 278, 317, 328, 339, 347, 383, 414, 424, 436, 449, 535, 568, 577, 603, 653, 685], "ζ = 1": [-130, 64, 101, 137, 150, 156, 170, 170, 191, 201, 220, 222, 225, 276, 295, 312, 327, 363, 369, 381, 406, 450, 461, 465, 515, 593, 594, 622, 631, 671]}, "(0, 0, ζ)": {"ζ = 0": [0, 0, 0, 94, 104, 131, 190, 205, 207, 224, 231, 233, 248, 267, 271, 309, 310, 325, 359, 369, 393, 414, 420, 457, 517, 527, 587, 590, 626, 679], "ζ = 1/4*": [30, 66, 82, 110, 127, 161, 163, 173, 194, 198, 213, 235, 242, 270, 277, 295, 325, 337, 364, 389, 393, 413, 436, 471, 521, 539, 582, 589, 643, 690], "ζ = 1/2": [-26, 80, 102, 110, 140, 150, 165, 174, 193, 206, 223, 238, 238, 257, 260, 281, 334, 360, 363, 376, 397, 411, 460, 486, 531, 557, 569, 583, 668, 699]}}, "density_of_states": {"bin_width_cm-1": 40, "percent_of_modes": [0, 2, 7, 9, 10, 9, 9, 5, 8, 8, 5, 6, 1, 5, 6, 3, 3, 2], "percent_imaginary": 1.0}, "mean_frequency_cm-1": null, "zero_point_energy_meV_per_atom": null, "vibrational_entropy_J_per_K_mol_atoms": null, "isochoric_heat_capacity_J_per_K_mol_atoms": null}, "structure": {"cell": {"a": 9.334, "b": 5.391, "c": 5.475, "beta": 125.25}, "sites": [["Ca", "4i", 0.25, 0, 0.7354], ["Ni", "2a", 0, 0, 0], ["Rh", "2d", 0, 0.5, 0.5], ["O", "4i", 0.2575, 0, 0.1607], ["O", "8j", 0.0537, 0.2527, 0.3109]], "relaxed_in": "r²SCAN+U (U = 2.4 eV on Ni)", "starting_structure": "a calculated one from the Alexandria database"}, "ground_state": {"method": "r²SCAN+U", "program": "our DFT code", "energy_above_hull_meV_per_atom": 47, "magnetic_order": "antiferromagnetic"}, "notes_on_the_results": {"notes": ["No Born charges could be had, so the LO–TO splitting is left out near Γ, and the top of each band of modes may be too low. So may the highest frequency, and any gap between the bands may be too wide or not be real.", "There are imaginary modes at 3 of the 6 wavevectors that were calculated. The lowest calculated mode is 130i cm⁻¹ at the zone-boundary point q = (1, 0, 0). It has 59% of its kinetic energy on O and 41% on Ca. O moves furthest. So the crystal would distort at 0 K, unless zero-point motion prevents it. Heat can make such a structure stable, which harmonic phonons can't show.", "The sums over the modes don't count as values, since they need every mode to be real. With every imaginary mode, which is 1.0% of all, taken as a real one of the same size, the sums over the zone give a mean frequency of 325 cm⁻¹, a zero-point energy of 60.4 meV per atom, and at 298 K an entropy of 21.0 and a heat capacity of 19.9 J/(K·mol of atoms). The lowest gap in the spectrum runs from 488 to 515 cm⁻¹.", "The forces are those of its calculated antiferromagnetic order at 0 K.", "The remaining notes are on the crystal's structure and ground state.", "Another structure of this formula, one from Alexandria in space group P2_1/c, lies 24 meV per atom below the crystal.", "In its magnetic order, a distortion shifts atoms by up to 0.03 Å, which is averaged out in the structure that is given.", "The crystal has moments on Rh, which has no U, and in our tests on such compounds the gap in r²SCAN+U was typically a third of HSE06's.", "The ground state leaves out spin–orbit coupling, which is strong on Rh, and can change or remove the moments, and with them the order and any gap."]}, "run_times": {"this_property": ["Our DFT code, r²SCAN+U single point, 156 runs (spin-polarised): from 28 s (20 atoms, 256 k-points) to 2.6 min (40 atoms, 128 k-points) on 16 vCPUs, summing to 3.0 h.", "Our DFT code, PBEsol+U single point, 12 runs (20 atoms, spin-polarised): from 11 s (24 k-points, light settings) to 35 s (48 k-points) on 4 vCPUs (AMD EPYC), summing to 3.8 min.", "Our DFT code, PBEsol+U single point, 2 runs (20 atoms, spin-polarised): 27 s (192 k-points) and 28 s (196 k-points) on 16 vCPUs (AMD EPYC).", "Our DFT code, PBEsol+U search for the lowest filling of the orbitals, 2 runs (20 atoms, 15 k-points, spin-polarised, light settings): 11 to 21 s each on 4 vCPUs (AMD EPYC).", "Our DFT code, PBEsol+U relaxation (20 atoms, 81 k-points, spin-polarised, 7 steps): 19 s on 16 vCPUs (AMD EPYC).", "Our DFT code, PBEsol+U single point with band energies, 2 runs (20 atoms, 196 k-points, spin-polarised): 22 s (bands at 24 k-points) and 57 s (bands at 163 k-points) on 16 vCPUs (AMD EPYC).", "phonopy, phonon spectrum and thermal properties from given force constants (10 atoms): 2 s on 4 vCPUs (Intel Xeon).", "phonopy, phonon density of states from given force constants (10 atoms): 2 s on 4 vCPUs (Intel Xeon).", "phonopy, phonon dispersion from given force constants (10 atoms): 1 s on 4 vCPUs (Intel Xeon).", "Together these used 50 vCPU-hours."]}}